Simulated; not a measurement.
{"formula": "MoOCl3", "space_group": "P2_1/c", "property": "lattice thermal conductivity", "of": {"temperature_K": 600}, "method": {"name": "the phonons' Boltzmann equation with three-phonon, four-phonon and isotope scattering but none by spins, and wave-like tunnelling between branches, on forces from r²SCAN+U+rVV10", "program": "The DFT code, phono3py 4.13 and FourPhonon 1.3, with our own scripts for the force constants", "known_error": "In our tests near 300 K, some in PBEsol, crystals that were too anharmonic for this method or had imaginary modes came out at 0.3 to 4 times the measured value."}, "notes": ["The forces are those of the antiferromagnetic state that was calculated, at 0 K. Heat that the spins carry is left out, and so is their scattering of phonons. That scattering would lower the lattice's part, above all where the spins are disordered. In our test at 300 K, MnF₂, MnO and MnTe, and NiO and Fe₂O₃ with a U, came out at 0.7 to 1.4 times their measured conductivities, but Cr₂O₃ at 3.4 times.", "An element's sites are numbered in the order in which the structure lists them.", "Wavevectors q are in the reciprocal axes of the conventional cell.", "The remaining notes are on the crystal's structure and ground state.", "A real form can lie above another if it is made at high pressure or temperature. DFT can also misrank two forms, as r²SCAN puts rutile above anatase, and hcp Co above bcc.", "r²SCAN+U+rVV10 can choose the wrong magnetic order, or give one to a crystal that really has none.", "A U can give moments to a compound with one d electron that really has none, as it does the metal SrVO₃, and VO₂, whose ions really pair."], "caution": "Some of these results are doubtful; see the notes after them.", "values": {"conductivity_W_per_m_K": null}, "structure": {"cell": {"a": 5.664, "b": 13.389, "c": 6.04, "beta": 92.32}, "sites": [["Mo", "4e", 0.0132, 0.1585, 0.3077], ["O", "4e", 0.1795, 0.5767, 0.1056], ["Cl", "4e", 0.1917, 0.6908, 0.5557], ["Cl", "4e", 0.2739, 0.1829, 0.6162], ["Cl", "4e", 0.289, 0.0622, 0.1413]], "relaxed_in": "r²SCAN+U+rVV10 (U = 2.7 eV on Mo)", "starting_structure": "a measured one from the Crystallography Open Database"}, "ground_state": {"method": "r²SCAN+U+rVV10", "program": "dft", "energy_above_hull_meV_per_atom": 27, "magnetic_order": "antiferromagnetic", "kind_of_order_is_decided_in_this_method": false}, "notes_on_the_results": {"notes": ["The conductivity isn't settled, since the calculation gives its phonons a mean width of 15.8% of their frequencies, counting none as over 100%, which is too wide for the method, whose limit is 8%. That width may be the method's error, since the crystal has stiff bonds, with phonons up to 1052 cm⁻¹, and where such bonds swing, as in a molecular ion, this method can overstate four-phonon scattering. Without four-phonon scattering, whose calculated rates are unsure once they are so high, the mean width would be 6.7%. The fitted force constants give no imaginary phonon.", "Much of the heat would pass by tunnelling between modes, which this method overestimates in a crystal of weakly bound layers, chains or molecules. The solution itself came to 0.54 W/(m K), as a mean over directions. That and the figures below may be far off, and count as no values. In our tests, crystals that were too anharmonic mostly came out at 0.4 to 0.9 times their measured conductivities, but CuI at 4 times. The force constants were fitted to the forces in 70 randomly displaced supercells, with Born charges found by perturbation theory with PBEsol+U, on the crystal as relaxed in that, with a U of 4.38 eV on Mo.", "By direction, the solution came to 0.51 W/(m K) along a, 0.54 along b and 0.57 along c, and its principal values are 0.43, 0.54 and 0.64. The lowest lies 35° from the normal to b and c. The lowest isn't settled, since much of it is tunnelling between modes, which this method overestimates across weakly bound layers or chains. The middle principal value, 0.54, may be too high, since 69% of it is tunnelling between modes, which this method overestimates across weakly bound chains or molecules.", "The heat capacity is 1.73 MJ/(m³ K). In displacements as large as classical thermal motion's, the cubic forces are 22% of the harmonic ones. The strongest bonds set that figure, which says little of a loosely held atom. Over all the modes, most of which carry little heat, the phonons' widths are on average 15.8% of their frequencies, and would be 6.7% without four-phonon scattering. Four-phonon collisions make 35% of the scattering of those that carry the heat.", "Half of the heat is carried by phonons below 31 cm⁻¹, and nine tenths below 129, in a spectrum that reaches 1052 and whose widest gap runs from 409 to 1038. Half is carried by free paths of over 2.9 nm, in modes that hold 1.5% of the heat capacity. Half is carried by phonons that are faster than 1.6 km/s, and half by those that live longer than 1.7 ps. These medians follow whichever modes still carry the heat, so more scattering can raise them.", "By frequency, in steps of 50 cm⁻¹ from zero, the shares of the heat are 81, 8, 3, 2, 0, 1 and 1%, with 4% above 350. By branch, counted from the lowest at each wavevector, the first 6 carry 20, 21, 18, 13, 8 and 3%, and the other 54 together 18%.", "These are the 8 modes with the largest shares of the heat on this mesh of 405 wavevectors, each with its number of equivalent wavevectors, its frequency, speed and lifetime, and their joint share: branch 4 at q = (0, 1/5, 1/9), ×4, 25 cm⁻¹, 3.2 km/s, 3.3 ps, 2.4%; branch 3 at q = (0, 1/5, 0), ×2, 15 cm⁻¹, 2.8 km/s, 6.7 ps, 1.7%; branch 3 at q = (1/9, 0, 0), ×2, 18 cm⁻¹, 2.6 km/s, 4.8 ps, 1.5%; branch 3 at q = (1/9, 1/5, 0), ×4, 19 cm⁻¹, 2.2 km/s, 4.0 ps, 1.5%; branch 4 at q = (1/9, 1/5, −1/9), ×4, 28 cm⁻¹, 2.8 km/s, 2.7 ps, 1.4%; branch 2 at q = (1/9, 1/5, 0), ×4, 15 cm⁻¹, 2.0 km/s, 4.7 ps, 1.4%; branch 1 at q = (1/9, 1/5, 1/9), ×4, 16 cm⁻¹, 1.9 km/s, 4.9 ps, 1.1%; branch 3 at q = (1/9, 1/5, 1/9), ×4, 27 cm⁻¹, 2.6 km/s, 2.5 ps, 1.1%. The modes nearest Γ also stand for the longer waves that the mesh misses, so their shares, and those of the lowest frequencies, depend on the mesh. The four-phonon rates are sampled at random, so the lifetime and share of a mode that is scattered mostly that way can be far off.", "It would be 28% higher without four-phonon scattering, the same with one isotope of each element, and 1% lower by relaxation times, which treat every collision as resisting the flow. Tunnelling between modes gives 62% of it, or 0.33 W/(m K), which is left out of the shares of the heat above. Our own correction for the longest sound waves, which phono3py's mesh samples poorly, gives 4% of the conductivity. In grains of 100 nm, whose walls scatter every phonon, it is 0.53 W/(m K), or 98% as much. That includes 0.33 W/(m K) of tunnelling, which was calculated again with the walls' scattering added to the modes' widths. Of the heat in those grains, tunnelling aside, half is carried below 32 cm⁻¹ and nine tenths below 134, and the lowest three branches carry 57%. Tunnelling isn't calculated again for the mean values without four-phonon scattering and with one isotope of each element, but is held at 0.33 W/(m K).", "By the fitted force constants, the lowest optical mode at Γ is 20 cm⁻¹, with 49% of its kinetic energy on Cl (17% on Cl1 and 17% on Cl2) and 45% on Mo; and the lowest mode of the waves that double the cell, at q = (0, 1/2, 0), is 12 cm⁻¹, with 49% of its kinetic energy on Cl (17% on Cl2 and 16% on Cl1) and 44% on Mo. Under 40 cm⁻¹ the fit can be off by tens of cm⁻¹, and can hide a weak instability. A mode can be low because its atoms are heavy, so these shares needn't show which atom is held most loosely.", "At 600 K its phonons are strongly damped. Heat then also shifts their frequencies, which is left out, and can change the value by a third or more. The widths and the four-phonon share may be too high, and the conductivity too low, since the crystal has stiff bonds, with phonons up to 1052 cm⁻¹, and where such bonds swing, as in a molecular ion, this method can overstate four-phonon scattering.", "A separate calculation of its harmonic spectrum, by frozen waves, found no imaginary mode at its own wavevectors.", "The remaining notes are on the crystal's structure and ground state.", "The crystal lies 27 meV per atom above another structure of this formula, one from our own calculations in space group P-42_1m.", "The magnetic order is undecided, since the lowest states are too close to rank with confidence.", "The gap depends on the order: in r²SCAN+U+rVV10 and on the same k-points, another state, with a net moment of 1.0 μB per formula unit, has a gap that is 0.06 eV narrower.", "The gap in r²SCAN+U+rVV10 may be too narrow, but a U on Mo or W can also open a gap in a crystal that is really a metal."]}, "run_times": {"this_property": ["Drawing of randomly displaced supercells: 2 s on 4 vCPUs (Intel Xeon).", "r²SCAN+U+rVV10 single point, 74 runs (spin-polarised): from 12 s (60 atoms, 2 k-points) to 1.7 min (100 atoms, 6 k-points) on 16 vCPUs (AMD EPYC), summing to 36 min.", "PBEsol+U single point, 4 runs (20 atoms, spin-polarised): from 15 s (12 k-points, light settings) to 26 s (24 k-points) on 4 vCPUs (AMD EPYC), summing to 83 s.", "PBEsol+U search for the lowest filling of the orbitals, 2 runs (20 atoms, spin-polarised, light settings): 13 s (8 k-points) and 17 s (9 k-points) on 4 vCPUs (AMD EPYC).", "PBEsol+U relaxation, 3 runs (20 atoms, spin-polarised): from 13 s (16 k-points, 2 steps) to 43 s (24 k-points, 14 steps) on 16 vCPUs (AMD EPYC), summing to 85 s.", "PBEsol+U single point with band energies, 2 runs (20 atoms, 72 k-points, spin-polarised): 29 s (bands at 31 k-points) and 45 s (bands at 65 k-points) on 16 vCPUs (AMD EPYC).", "PBEsol+U DFPT permittivity and Born charges with their ground state (20 atoms, 30 k-points, further k-points of its own for the field's response, spin-polarised): 2.2 min on 16 vCPUs (AMD EPYC).", "phono3py and FourPhonon, phonon Boltzmann transport with three-phonon scattering and randomly sampled four-phonon processes, after a fit of force constants to given forces (20 atoms, 405 three-phonon q-points): 6.8 min on 16 vCPUs (Intel Xeon).", "Together these used 13 vCPU-hours."]}}